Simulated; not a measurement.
{"formula": "PtRhO2", "space_group": "R-3m", "property": "relaxed structure and formation energy", "method": {"name": "r²SCAN", "program": "dft", "known_error": "On oxides and halides in our tests, it missed measured formation enthalpies by 0.07 eV per atom and volumes by 1% on average. Its competing phases and elements may have used one too. Put on one zero, their energies agreed within 0.13 meV per atom in nine of ten, but about one magnetic run in fifty ended in another state."}, "notes": ["A learned potential took the relaxation's first steps, and DFT finished it. No distortion of lower symmetry was looked for, except any that an order of spins or orbitals brings, so the crystal may be unstable against one.", "The values with spin–orbit coupling rest on a further run, with no atom moved. All the others leave it out.", "The hull is built from a list of measured and predicted phases of these elements, in the same method. Most of those were relaxed by a learned potential and then loosely by DFT, which in a few left the potential's cell as it was.", "In our tests the cohesive energies of 22 transition metals missed by 0.4 eV per atom on average, and a compound carries its elements' errors in proportion.", "The states at the Fermi level are averaged over about 0.1 eV.", "The formation energy is relative to fcc Pt, fcc Rh and O₂ molecules.", "Our list of phases has no other structure of this formula, so none was compared."], "structure": {"cell": {"a": 3.001, "c": 18.271}, "sites": [["Pt", "3a", 0, 0, 0], ["Rh", "3b", 0, 0, 0.5], ["O", "6c", 0, 0, 0.1092]], "relaxed_in": "r²SCAN", "before_relaxation": {"source": "a calculated one from the Alexandria database", "space_group": "R-3m", "cell": {"a": 3.04, "c": 18.493}, "sites": [["Pt", "3a", 0, 0, 0], ["Rh", "3b", 0, 0, 0.5], ["O", "6c", 0, 0, 0.1091]]}}, "values": {"formation_energy_eV_per_atom": -0.712, "energy_above_hull_meV_per_atom": 4, "cohesive_energy_eV_per_atom": 4.91, "band_gap_eV": 0.0, "states_at_fermi_level_per_eV_per_atom": 0.09, "unenhanced_sommerfeld_coefficient_mJ_per_K2_per_mol_of_atoms": 0.22, "density_g_per_cm3": 11.54, "volume_Å3_per_atom": 11.87, "magnetic_order": "none", "list_of_orders": [{"order": "parallel spins", "energy_meV_per_magnetic_atom": -5.8}, {"order": "no moments", "energy_meV_per_magnetic_atom": 0}], "formation_energy_with_spin_orbit_eV_per_atom": -0.71, "band_gap_with_spin_orbit_eV": 0.0, "states_at_fermi_level_with_spin_orbit_per_eV_per_atom": 0.1, "dimensions_of_bonding": 3, "is_polar": false, "nearest_neighbours_Å": {"Pt–O": 2.0, "Rh–O": 2.03}, "neighbours": {"Pt": "2 O at 2.00 Å (180° apart) and 6 Pt at 3.00 Å", "Rh": "6 O at 2.03 Å [RhO₆ octahedron, angles 84 to 96°]", "O": "1 Pt at 2.00 Å and 3 Rh at 2.03 Å"}, "shortest_distances_of_other_pairs_Å": {"Rh–Rh": 3.0, "Pt–Rh": 3.5}, "lowest_mixture_of_other_formulas": [{"formula": "RhO2", "space_group": "P4_2/mnm", "share_of_atoms": 0.75, "formation_energy_eV_per_atom": -0.956, "structure_is_from": "the Materials Project"}, {"formula": "Pt", "share_of_atoms": 0.25}], "energy_above_that_mixture_meV_per_atom": 4}, "notes_on_the_results": {"notes": ["Through its 6 O, Rh shares edges with 6 Rh. That count leaves out Pt.", "The relaxed crystal is itself among the listed phases, one built by analogy with a form of CoPtO₂.", "This is the lowest state found from six collinear starts. The list's distances and energies, per Pt, are from rougher runs with fewer k-points, on the structure relaxed from parallel spins. With the two compared states relaxed and with the full k-points, the lowest of them loses its moments."]}, "run_times": {"relaxation_and_ground_state": ["The learned potential PET-MAD, first guess at the structure, which DFT may not use (4 atoms): 17 s on 4 vCPUs (AMD EPYC).", "r²SCAN single point, 8 runs: from 5 s (4 atoms, 400 k-points, light settings) to 11 s (8 atoms, 200 k-points, spin-polarised, light settings) on 4 vCPUs (AMD EPYC), summing to 56 s.", "r²SCAN relaxation, 2 runs (4 atoms, 800 k-points, spin-polarised, 6 steps): 16 s each on 4 vCPUs (AMD EPYC).", "r²SCAN relaxation, 3 runs (4 atoms, 5,324 k-points, 5 steps): from 14 s to 19 s (spin-polarised) on 16 vCPUs (AMD EPYC), summing to 51 s.", "r²SCAN single point with band energies (4 atoms, 1,323 k-points, bands at 522 k-points): 12 s on 4 vCPUs (AMD EPYC).", "r²SCAN single point with density of states (4 atoms, 3,200 k-points): 13 s on 4 vCPUs (AMD EPYC).", "r²SCAN+SOC single point with density of states (4 atoms, 3,200 k-points): 12 s on 16 vCPUs (AMD EPYC).", "Together these used 25 vCPU-minutes."]}}